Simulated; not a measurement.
{"formula": "Ca3Ga4Ge4", "space_group": "C2/m", "property": "orbital make-up of the electronic states", "method": {"name": "r²SCAN, with Löwdin's projections of the states", "program": "our DFT code", "known_error": "In our tests on 61 crystals, our DFT code and VASP agreed within 0.05 eV on a centre and 1 point on a share nine times in ten, but another choice of orbitals often changes a share by 10 to 60% of itself, and typically moves a centre by 0.1 eV, or by 0.3 for an early metal's d and 0.7 for a metal's p."}, "notes": ["Our DFT code projects the states on free atoms' orbitals, made orthogonal by Löwdin's method, and our own script averages over energy, so counts and shares are approximate.", "A shell's centre is the mean energy of the middle 80% of its filled states, over all its element's atoms, and its marks are the means around their 10% and 90% points. Its count includes its share of the bonds, so a formally empty shell has one too.", "Energies are from the Fermi level, and states are counted down to −17 eV. A shell may have gaps between its marks, so its centre is a mean and needn't be a level. Weight in a distant band can pull a mark far out, and the centre too.", "Densities of states are of both spins, and are converged to about 5%, except beside narrow peaks and in dips. Those at the Fermi level are averaged over about 0.1 eV, so beside a steep edge they take in its tail.", "The rest of the states lies in shells that aren't named, such as most elements' outer s, or in no orbital, as between the atoms. Most metals' empty p shells aren't projected on, so their neighbours' counts and shares take in part of that weight.", "The empty d shell of Ca is projected on for the shares, and not for the counts.", "The d shell of Ca is wide enough to take in part of the neighbours' states, so its weight at the Fermi level can be too high."], "values": {"filled_shells": {"Ga 4s": {"electrons_per_atom": 1.2, "centre_eV": -6.48, "lower_mark_eV": -10.8, "upper_mark_eV": -1.7}, "Ga 4p": {"electrons_per_atom": 2.3, "centre_eV": -3.76, "lower_mark_eV": -9.9, "upper_mark_eV": -0.8}, "Ge 4s": {"electrons_per_atom": 1.4, "centre_eV": -8.96, "lower_mark_eV": -11.2, "upper_mark_eV": -4.1}, "Ge 4p": {"electrons_per_atom": 3.1, "centre_eV": -3.37, "lower_mark_eV": -7.4, "upper_mark_eV": -1.0}}, "states_at_the_fermi_level_per_eV_per_atom": 0.25, "mean_states_per_eV_per_atom_in_ranges_from_the_fermi_level": {"−1.5 to 0 eV": 0.31, "−0.3 to 0 eV": 0.26, "0 to 0.3 eV": 0.26, "0 to 1.5 eV": 0.34}, "shares_at_the_fermi_level_percent": {"Ga 4p": 29, "Ge 4p": 26, "Ca 3d": 26, "Ga 4s": 9, "Ge 4s": 3, "the rest": 7}, "states_at_the_fermi_level_per_eV_per_atom_of_its_element": {"Ca 3d": 0.24, "Ga 4s": 0.065, "Ga 4p": 0.2, "Ge 4s": 0.021, "Ge 4p": 0.18}}, "structure": {"cell": {"a": 24.834, "b": 4.159, "c": 4.718, "beta": 98.86}, "sites": [["Ca", "2a", 0, 0, 0], ["Ca", "4i", 0.3578, 0, 0.8814], ["Ga", "4i", 0.0941, 0, 0.4962], ["Ga", "4i", 0.2461, 0, 0.2555], ["Ge", "4i", 0.1931, 0, 0.7048], ["Ge", "4i", 0.4523, 0, 0.3705]], "relaxed_in": "r²SCAN", "starting_structure": "a calculated one from the Alexandria database"}, "ground_state": {"method": "r²SCAN", "program": "our DFT code", "energy_above_hull_meV_per_atom": 85, "magnetic_order": "none"}, "notes_on_the_results": {"notes": ["Within 1.5 eV of the Fermi level the density of states, per eV and atom and averaged over about 0.1 eV, is highest (0.54) at the upper end of that range. Within 1.5 eV of the Fermi level it is lowest (0.20) at +0.40 eV.", "The remaining notes are on the crystal's structure and ground state.", "The crystal's relaxation began in space group P-1 with 11 atoms in the primitive cell, and ended within 0.03 Å of the higher symmetry of space group C2/m."]}, "run_times": {"this_property": ["Our DFT code, r²SCAN single point with density of states, 2 runs (11 atoms, 216 k-points, 1,344-point k-mesh for the density of states): 59 to 72 s each on 16 vCPUs (AMD EPYC).", "Of these, the runs added for the analysis of the shells (methods run: r²SCAN) used 19 vCPU-minutes.", "Of these, the runs added for the analysis of the Fermi level (methods run: r²SCAN) used 16 vCPU-minutes.", "A calculation may also rest on runs that weren't added for it."]}}